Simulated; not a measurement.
{"formula": "Fe2Ni9Rh", "space_group": "P4/mmm", "property": "magnetic ground state among collinear orders", "method": {"name": "r²SCAN", "program": "dft", "known_error": "On metals of V to Ni other than oxides and halides in our tests, it told rightly whether a magnet has a net moment or is an antiferromagnet in 82 of 96, made strong magnets' net moments 14% too large on average, and gave moments to 13 of 22 that have no magnetic order. Its competing phases and elements may have used any of our builds. Put on one zero, their energies agreed within 0.13 meV per atom in nine of ten, but about one magnetic run in fifty ended in another state."}, "notes": ["The moments are spins alone, and a site's is that within a sphere whose radius is about 0.4 of its atom's shortest bond.", "A label such as Ni1 counts that element's sites, in the structure's order.", "Moments that are too large can reverse the polarisation's sign, as they do in iron.", "r²SCAN puts the magnetic metals Cr, Fe and Co too low in energy beside many of their compounds, so one that has been made can seem unstable, most of all where that element is among its competing phases.", "In our tests r²SCAN made most magnetic metals' net moments too large, a few by over half. A weak moment can be several times too large, and even a large one may not be real."], "caution": "Some of these results are doubtful; see the notes after them.", "structure": {"cell": {"a": 3.539, "c": 10.621}, "sites": [["Fe", "2g", 0, 0, 0.3359], ["Ni", "1c", 0.5, 0.5, 0], ["Ni", "2e", 0, 0.5, 0.5], ["Ni", "2h", 0.5, 0.5, 0.3357], ["Ni", "4i", 0, 0.5, 0.1722], ["Rh", "1a", 0, 0, 0]], "relaxed_in": "r²SCAN", "starting_structure": "a calculated one from the Alexandria database"}, "values": {"magnetic_order": "ferromagnetic", "kind_of_order_is_decided_in_this_method": true, "net_moment_μB_per_formula_unit": 14.1, "magnetisation_T": 1.24, "site_moments_μB": {"Fe": 3.18, "Ni1": 0.93, "Ni2": 0.82, "Ni3": 0.84, "Ni4": 0.87, "Rh": 0.86}, "spin_polarisation_at_fermi_level_percent": -67, "list_of_orders": [{"order": "parallel spins", "energy_meV_per_magnetic_atom": 0}, {"order": "spins opposed in none of the Fe–Fe pairs at 3.49 Å, none at 3.54 Å and all at 7.14 Å", "energy_meV_per_magnetic_atom": 31}, {"order": "spins opposed in all of the Fe–Fe pairs at 3.49 Å, none at 3.54 Å and none at 7.14 Å", "energy_meV_per_magnetic_atom": 42}, {"order": "spins opposed in none of the Fe–Fe pairs at 3.49 Å, 1/4 at 3.54 Å and none at 7.14 Å", "energy_meV_per_magnetic_atom": 59}]}, "ground_state": {"method": "r²SCAN", "program": "dft", "energy_above_hull_meV_per_atom": 18}, "notes_on_the_results": {"notes": ["By their coarse meshes of k-points, the list's energies can be several meV off.", "The polarisation is averaged over about 0.1 eV, and is negative since it favours the minority spin.", "This is the lowest state found from 15 collinear starts. The list's distances and energies, per Fe or Ni atom, are from rougher runs with fewer k-points, on the structure relaxed from parallel spins. With the two compared states relaxed and with the full k-points, the best other state lies 29 meV per Fe or Ni atom higher. The list leaves out further states, from +73 up.", "The ground state leaves out spin–orbit coupling, which is strong on Rh, and can change or remove the moments, and with them the order and any gap."]}}